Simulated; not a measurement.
{"formula": "TlCl2", "space_group": "I4_1/a", "property": "surface energy and band edges", "of": {"face": "(1 1 2)", "termination": "Cl, with 2 Cl at 1.44 Å beneath it as cut"}, "method": {"name": "r²SCAN+rVV10 on a slab, with HSE06 for the band edges that are marked so", "program": "dft", "known_error": "In our tests on ten faces, ionisation energies were on average 0.4 eV off in HSE06 and 0.8 in r²SCAN, and up to 1.1 and 1.7 too low (MgO), and seven faces' affinities 0.3 and 0.4 eV off on average, and up to 0.9 and 1.2; the surface energy is untested."}, "notes": ["The cut isn't flat, but goes round some atoms.", "The cut breaks 9.0 Tl–Cl (3.21 to 3.25 Å) bonds per nm², for the two new faces together.", "The slab is bare and stoichiometric. A learned potential (PET-OMat) chose its cut and starting positions, from which r²SCAN+rVV10 relaxed it, with its middle held. A reconstruction may have been missed.", "The remaining notes are on the crystal's structure and ground state.", "The gap of a halide in r²SCAN+rVV10 is typically 25 to 35% too narrow, by our tests."], "values": {"surface_energy_J_per_m2": 0.19, "ionisation_energy_eV": 7.45, "electron_affinity_eV": 5.18, "ionisation_energy_hse06_eV": 7.81, "electron_affinity_hse06_eV": 4.83, "gap_at_face_eV": 2.27, "tensile_surface_stress_averaged_over_directions_N_per_m": 0.2, "outer_atoms_move_out_from_slab_middle_A": {"Cl": 0.02}}, "structure": {"origin_choice": 2, "cell": {"a": 6.975, "c": 15.058}, "sites": [["Tl", "4a", 0, 0.25, 0.125], ["Tl", "4b", 0, 0.25, 0.625], ["Cl", "16f", 0.1708, 0.0082, 0.2141]], "relaxed_in": "r²SCAN+rVV10", "starting_structure": "a calculated one from the Materials Project", "slab": {"atoms": 60, "thickness_A": 20.6, "surface_cell": {"a": 9.0, "b": 9.86, "gamma": 90.0}}}, "ground_state": {"method": "r²SCAN+rVV10", "program": "dft", "energy_above_hull_meV_per_atom": 12, "magnetic_order": "none"}, "notes_on_the_results": {"notes": ["The values leave out spin–orbit coupling, which takes the crystal's gap from 2.27 to 2.26 eV, and can move both band edges."]}, "run_times": {"this_property": ["The learned potential PET-OMat, first guess at the structure, which DFT may not use (12 atoms): 10 s on 4 vCPUs (AMD EPYC).", "The learned potential PET-OMat, screening and relaxations of candidate slabs, 3 runs (at most 128 atoms): from 72 s (1 face) to 4.6 min (12 faces) on 16 vCPUs, summing to 7.4 min.", "r²SCAN+rVV10 relaxation in a fixed cell, 6 runs (cell with vacuum): from 11 s (24 atoms, 9 k-points, 7 steps) to 51 s (60 atoms, 4 k-points, 8 steps) on 16 vCPUs (AMD EPYC), summing to 2.9 min.", "r²SCAN+rVV10 single point, 6 runs: from 12 s (12 atoms, 36 k-points) to 23 s (24 atoms, 9 k-points, cell with vacuum) on 4 vCPUs (AMD EPYC), summing to 94 s.", "r²SCAN+rVV10 single point, 6 runs (cell with vacuum): from 11 s (24 atoms, 9 k-points) to 28 s (60 atoms, 9 k-points) on 16 vCPUs (AMD EPYC), summing to 97 s.", "r²SCAN+rVV10 single point with band energies, 3 runs (9 k-points, cell with vacuum): from 27 s (36 atoms, bands at 20 k-points) to 55 s (60 atoms, bands at 14 k-points) on 16 vCPUs (AMD EPYC), summing to 1.8 min.", "r²SCAN+rVV10 single point with band energies, 2 runs (12 atoms, bands at 1 k-point): 7 s (3×3×3 k-mesh) and 9 s (32 k-points) on 4 vCPUs (AMD EPYC).", "HSE06 single point with band energies (12 atoms, 32 k-points, bands at 3 k-points): 18 s on 16 vCPUs (AMD EPYC).", "HSE06 single point, 3 runs (4 k-points, cell with vacuum): from 27 s (24 atoms) to 84 s (36 atoms) on 16 vCPUs, summing to 2.4 min.", "Together these used 4.5 vCPU-hours.", "These runs were for 3 cuts of its faces together."]}}